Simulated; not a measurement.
{"series": "Scattering at one chosen face of each conductor, with one adsorbed Ti in the cell", "what_changes": "the conductor, and with it the face", "about": "These values are gathered from the members' own records, and the series may have further members that aren't given here. A pair of members is compared in the methods that have both. The methods disagree on it if two put it in opposite orders, each by more than any stated margin, and it's otherwise too close to tell if one is within that margin. Signs are counted likewise. A percentage is null where the mean size is within the margin. Agreement between methods doesn't show that they're right.", "quantities": [{"quantity": "the defect's cross-section, in Å²", "methods_and_checks": ["Plane-wave PAW DFT in the DFT code gave the probabilities with which the face reflects each Bloch state at the Fermi level of a half-infinite crystal into each other one. Boltzmann's equation then gave what that costs a current along the face, with the crystal's own band velocities and one mean free path for all states. Nothing is fitted. Structures were relaxed in r²SCAN (with rVV10 under a sheet), in cells about 1 nm wide, but for steps and ordered layers. A learned potential first relaxed any defects and roughness, and annealed or melted any cover that was laid at random, which may have ordered. All methods share those structures. Faces and their endings were chosen by their geometry, and not by their energies. drift_lost is 0 for a face that keeps every electron's velocity along it, and 1 for a diffuse one, and it passes 1 where electrons are turned back. One minus it is the specularity that gives a thick film the same resistivity under Fuchs' boundary condition on this crystal's own Fermi surface. That isn't the one that the free-electron formula would fit, nor the share that keeps its wavevector. The added resistivity times the thickness is for one such face on a film that is much thicker than the mean free path, and doesn't depend on that path. Both are means over the current's directions in the face, unless one is named. A point defect's cross-section is the rise in drift_lost over the flat bare face's, times the area for each defect. The atoms are frozen. Left out are roughness on scales beyond the cell, any conduction by surface states or by a covering layer itself, collisions while an electron lingers at the face, and a thin film's own quantised bands. This method missed its lab check. The main method differed from 14 measured rises in resistivity of thin single-crystal films, of 6 elemental metals, by a factor of 1.8 on average (all too low), with a guessed roughness or cover and the other face diffuse. In the one magnet it was over fourfold too low. It differed from 12 measured effects of covering or roughening a face by a factor of 2.0 on average, and on differences between one metal's covers did hardly better than predicting none. Nearly all of those measurements are from one laboratory. No compound has a firm check. Earlier calculations of scattering at faces missed too. For adsorbates in eight small cells, a cutoff of 570 eV, a thicker slab and a denser self-consistent mesh each moved drift_lost by at most 1.5%, four times the summed k-points by at most 3% (but one bare face's by 7%), and a deeper and finer relaxation by at most 6%. Cells 1.5 times as wide moved it by at most 3% for four rough faces and by +13% for an oxidised one, and raised four lone adsorbates' cross-sections by 0 to 23%. A smearing of 0.2 eV can itself change a face's reflections. Quantum wave packets, in tight-binding models fitted to DFT, were run on wide unrelaxed films 4 to 10 nm thick, with a lifetime of 15 fs. Their rise over the bulk's resistivity was the following multiple of this model's for the same finite film: 1.07 to 1.4 for rough Cu(111) and Cu(100), 1.4 to 1.6 for rough Rh(111), 1.6 to 2.4 for rough Mo(100), 0.8 to 0.9 for flat Cu(111), 1.2 to 1.3 for flat Rh(111), and 1.6 to 1.9 for flat Mo(100). On flat Cu(100) they gave a rise of 2 to 4%, where this model gives under 0.5%."], "members": [{"member": "Cu(111)"}, {"member": "Al(111)", "note": "It has one in each 111 Å².", "r²SCAN": 24.8, "PBEsol": 21.9, "LAK": 26.3}, {"member": "Co(0001)"}, {"member": "CoAl(110)"}, {"member": "CoSi2(111), ending in Si that lies 0.77 Å above the next layer, of Co", "note": "It has one in each 147 Å².", "r²SCAN": 39.4, "PBEsol": 39.4, "LAK": 38.7}, {"member": "CuAl2(110), ending in Al that lies 1.35 Å above the next layer, of Al (cut 1)", "note": "It has one in each 163 Å².", "r²SCAN": 31.3, "PBEsol": 28.8, "LAK": 31.0}, {"member": "Ir(111)", "note": "It has one in each 102 Å².", "r²SCAN": 19.6, "PBEsol": 17.4, "LAK": 22.6, "PBEsol+SOC": 19.5}, {"member": "IrAl(110)", "note": "It has one in each 101 Å². Its own record has a doubt."}, {"member": "Mo(110)", "note": "It has one in each 112 Å².", "r²SCAN": 36.9, "PBEsol": 36.7, "LAK": 38.1}, {"member": "NiAl(110)", "note": "It has one in each 93 Å².", "r²SCAN": 32.2, "PBEsol": 33.7, "LAK": 30.0}, {"member": "NiSi(010)", "note": "It has one in each 114 Å².", "r²SCAN": 43.3, "PBEsol": 42.4, "LAK": 42.8}, {"member": "NiSi2(111), ending in Si that lies 0.78 Å above the next layer, of Ni", "note": "It has one in each 151 Å².", "r²SCAN": 15.5, "PBEsol": 17.1, "LAK": 14.2}, {"member": "Rh(111)", "note": "It has one in each 100 Å².", "r²SCAN": 14.5, "PBEsol": 13.8, "LAK": 15.9}, {"member": "RhAl(110)", "note": "It has one in each 100 Å². Its own record has a doubt."}, {"member": "Ru(0001)", "note": "It has one in each 101 Å².", "r²SCAN": 40.5, "PBEsol": 40.8, "LAK": 40.8}, {"member": "RuAl(110)", "note": "It has one in each 101 Å².", "r²SCAN": 19.0, "PBEsol": 20.3, "LAK": 19.2}, {"member": "TiSi2(001)", "note": "It has one in each 157 Å². In this cell the flat bare face is reconstructed, with its outermost atoms 0.16 Å rms off the crystal's period. It may differ in another cell or when warm. Even the face's atoms over 4.8 Å from the defect moved by 0.23 Å rms, so its cross-section may include a change of the whole cell's reconstruction, and not be a lone defect's.", "r²SCAN": 78.2, "PBEsol": 79.9, "LAK": 79.0}, {"member": "W(110)", "note": "It has one in each 114 Å². Its own record has a doubt.", "r²SCAN": 41.4, "PBEsol": 39.0, "LAK": 44.9, "PBEsol+SOC": 42.9}]}, {"quantity": "the rise in resistivity times thickness for one defect on each nm², in µΩ cm nm", "methods_and_checks": ["Plane-wave PAW DFT in the DFT code gave the probabilities with which the face reflects each Bloch state at the Fermi level of a half-infinite crystal into each other one. Boltzmann's equation then gave what that costs a current along the face, with the crystal's own band velocities and one mean free path for all states. Nothing is fitted. Structures were relaxed in r²SCAN (with rVV10 under a sheet), in cells about 1 nm wide, but for steps and ordered layers. A learned potential first relaxed any defects and roughness, and annealed or melted any cover that was laid at random, which may have ordered. All methods share those structures. Faces and their endings were chosen by their geometry, and not by their energies. drift_lost is 0 for a face that keeps every electron's velocity along it, and 1 for a diffuse one, and it passes 1 where electrons are turned back. One minus it is the specularity that gives a thick film the same resistivity under Fuchs' boundary condition on this crystal's own Fermi surface. That isn't the one that the free-electron formula would fit, nor the share that keeps its wavevector. The added resistivity times the thickness is for one such face on a film that is much thicker than the mean free path, and doesn't depend on that path. Both are means over the current's directions in the face, unless one is named. A point defect's cross-section is the rise in drift_lost over the flat bare face's, times the area for each defect. The atoms are frozen. Left out are roughness on scales beyond the cell, any conduction by surface states or by a covering layer itself, collisions while an electron lingers at the face, and a thin film's own quantised bands. This method missed its lab check. The main method differed from 14 measured rises in resistivity of thin single-crystal films, of 6 elemental metals, by a factor of 1.8 on average (all too low), with a guessed roughness or cover and the other face diffuse. In the one magnet it was over fourfold too low. It differed from 12 measured effects of covering or roughening a face by a factor of 2.0 on average, and on differences between one metal's covers did hardly better than predicting none. Nearly all of those measurements are from one laboratory. No compound has a firm check. Earlier calculations of scattering at faces missed too. For adsorbates in eight small cells, a cutoff of 570 eV, a thicker slab and a denser self-consistent mesh each moved drift_lost by at most 1.5%, four times the summed k-points by at most 3% (but one bare face's by 7%), and a deeper and finer relaxation by at most 6%. Cells 1.5 times as wide moved it by at most 3% for four rough faces and by +13% for an oxidised one, and raised four lone adsorbates' cross-sections by 0 to 23%. A smearing of 0.2 eV can itself change a face's reflections. Quantum wave packets, in tight-binding models fitted to DFT, were run on wide unrelaxed films 4 to 10 nm thick, with a lifetime of 15 fs. Their rise over the bulk's resistivity was the following multiple of this model's for the same finite film: 1.07 to 1.4 for rough Cu(111) and Cu(100), 1.4 to 1.6 for rough Rh(111), 1.6 to 2.4 for rough Mo(100), 0.8 to 0.9 for flat Cu(111), 1.2 to 1.3 for flat Rh(111), and 1.6 to 1.9 for flat Mo(100). On flat Cu(100) they gave a rise of 2 to 4%, where this model gives under 0.5%."], "members": [{"member": "Cu(111)"}, {"member": "Al(111)", "note": "It has one in each 111 Å².", "r²SCAN": 2.35, "PBEsol": 1.96, "LAK": 2.54}, {"member": "Co(0001)"}, {"member": "CoAl(110)"}, {"member": "CoSi2(111), ending in Si that lies 0.77 Å above the next layer, of Co", "note": "It has one in each 147 Å².", "r²SCAN": 7.44, "PBEsol": 7.33, "LAK": 7.37}, {"member": "CuAl2(110), ending in Al that lies 1.35 Å above the next layer, of Al (cut 1)", "note": "It has one in each 163 Å².", "r²SCAN": 4.1, "PBEsol": 3.6, "LAK": 4.16}, {"member": "Ir(111)", "note": "It has one in each 102 Å².", "r²SCAN": 1.15, "PBEsol": 1.02, "LAK": 1.34, "PBEsol+SOC": 1.22}, {"member": "IrAl(110)", "note": "It has one in each 101 Å². Its own record has a doubt."}, {"member": "Mo(110)", "note": "It has one in each 112 Å².", "r²SCAN": 3.88, "PBEsol": 3.77, "LAK": 4.14}, {"member": "NiAl(110)", "note": "It has one in each 93 Å².", "r²SCAN": 4.46, "PBEsol": 4.64, "LAK": 4.17}, {"member": "NiSi(010)", "note": "It has one in each 114 Å².", "r²SCAN": 9.39, "PBEsol": 9.21, "LAK": 9.3}, {"member": "NiSi2(111), ending in Si that lies 0.78 Å above the next layer, of Ni", "note": "It has one in each 151 Å².", "r²SCAN": 4.7, "PBEsol": 4.84, "LAK": 4.44}, {"member": "Rh(111)", "note": "It has one in each 100 Å².", "r²SCAN": 0.75, "PBEsol": 0.72, "LAK": 0.82}, {"member": "RhAl(110)", "note": "It has one in each 100 Å². Its own record has a doubt."}, {"member": "Ru(0001)", "note": "It has one in each 101 Å².", "r²SCAN": 2.9, "PBEsol": 2.93, "LAK": 2.93}, {"member": "RuAl(110)", "note": "It has one in each 101 Å².", "r²SCAN": 2.07, "PBEsol": 2.21, "LAK": 2.11}, {"member": "TiSi2(001)", "note": "It has one in each 157 Å². In this cell the flat bare face is reconstructed, with its outermost atoms 0.16 Å rms off the crystal's period. It may differ in another cell or when warm. Even the face's atoms over 4.8 Å from the defect moved by 0.23 Å rms, so its cross-section may include a change of the whole cell's reconstruction, and not be a lone defect's.", "r²SCAN": 12.85, "PBEsol": 13.19, "LAK": 12.94}, {"member": "W(110)", "note": "It has one in each 114 Å². Its own record has a doubt.", "r²SCAN": 6.02, "PBEsol": 5.23, "LAK": 7.32, "PBEsol+SOC": 6.76}]}]}